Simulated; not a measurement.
{"formula": "ScMg3", "space_group": "P6_3/mmc", "property": "plasma frequency and Fermi velocity", "method": {"name": "r²SCAN", "program": "The DFT code and BoltzTraP2 26.3.1", "known_error": "In our tests on 28 metals, its plasma frequencies missed the measured ones by 13% in the median and were mostly too high, most of all in the magnets Fe and FeSn, at 1.7 and 2.6 times the measured."}, "notes": ["BoltzTraP2 interpolated the bands from 483 irreducible k-points. The sums over the Fermi surface are at 300 K, without spin–orbit coupling. The plasma frequency is Drude's, unscreened. All electrons are taken to have one mean free path λ, which isn't calculated. Correlations that make electrons heavier are left out."], "values": {"plasma_frequency_eV": 4.19, "rms_fermi_velocity_1e5_m_per_s": 3.97, "resistivity_times_mean_free_path_1e-16_ohm_m2": 12.6, "lowest_plasma_frequency_eV": 4.05, "highest_plasma_frequency_eV": 4.26, "resistivity_times_mean_free_path_along_best_axis_1e-16_ohm_m2": 12.2, "resistivity_times_mean_free_path_along_worst_axis_1e-16_ohm_m2": 12.8}, "structure": {"cell": {"a": 6.433, "c": 5.092}, "sites": [["Sc", "2c", "1/3", "2/3", 0.25], ["Mg", "6h", 0.8336, 0.6672, 0.25]], "relaxed_in": "r²SCAN", "starting_structure": "a calculated one from the Alexandria database"}, "ground_state": {"method": "r²SCAN", "program": "dft", "energy_above_hull_meV_per_atom": 0, "magnetic_order": "none"}, "notes_on_the_results": {"notes": ["The plasma frequency is 4.26 eV in the ab plane and 4.05 along c, with a root mean square of 4.19. On their own k-mesh, these sums have 0.97 states per eV and atom at the Fermi level.", "The resistivity times λ is 12.8 × 10⁻¹⁶ Ω m² in the ab plane and 12.2 along c, with a harmonic mean of 12.6.", "The remaining notes are on the crystal's structure and ground state.", "The crystal's relaxation began in space group Cmcm with 8 atoms in the primitive cell, and ended within 0.03 Å of the higher symmetry of space group P6_3/mmc."]}, "run_times": {"this_property": ["r²SCAN single point with band energies (8 atoms, 252 k-points, bands at 80 k-points): 12 s on 4 vCPUs (Intel Xeon).", "r²SCAN single point with band energies, 4 runs (8 atoms, 252 k-points): from 6 s (bands at 186 k-points) to 10 s (bands at 320 k-points) on 16 vCPUs (Intel Xeon), summing to 33 s.", "BoltzTraP2, band interpolation and Boltzmann transport, 3 runs (8 atoms): from 4 s (7 bands, 186 irreducible k-points) to 7 s (7 bands, 483 irreducible k-points) on 4 vCPUs (AMD EPYC), summing to 16 s.", "Together these used 11 vCPU-minutes."]}}